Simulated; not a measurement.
{"formula": "ScIn2CrO6", "space_group": "R3", "property": "phonon spectrum", "method": {"name": "harmonic phonons by finite displacements in r²SCAN+U", "program": "The DFT code for the forces and phonopy 4.13 for the interpolation, with our own scripts for the force constants and sums", "known_error": "In our tests of r²SCAN on magnetic insulators, mostly with a U, the highest optical frequency at Γ, without any longitudinal shift, was typically 1% from the measured one and at worst 35% (17 crystals), and the entropy, which lacks the spins' part, up to 22% too low (4)."}, "notes": ["The force constants are from frozen waves at 8 distinct wavevectors, on a superlattice that is at least 10 Å across.", "Its magnetic state has less symmetry than its space group, as has any distortion that comes with it, which can split modes, and where it makes two kinds of one named point, the softer is listed.", "The LO–TO splitting is from Born charges and ε∞ found by perturbation theory with PBEsol+U, on the crystal as relaxed in PBEsol+U, with a U of 2.8 eV on Cr, so the longitudinal modes and the highest frequency are less sure than the rest.", "The optical frequencies at Γ are without the shift of the longitudinal modes.", "The sums over the modes are given whether or not the crystal survives to each temperature, and leave out anharmonicity, thermal expansion and the spins' part.", "An instability between the calculated wavevectors could be missed, as could a weak one to a uniform strain.", "The Debye temperature is that of a Debye spectrum with the same mean frequency, and can lie far from the usual one, which rests on the sound waves.", "The dispersion's lines are in the reciprocal axes of the conventional cell, and run from Γ up to the wave that doubles the primitive cell. A point with * is interpolated, which is least sure for the lowest branches, and can make a real mode imaginary. At ζ = 0 the longitudinal modes have their shift for that direction. The moments make some equivalent directions unlike. Each line is only one of those, and its indices don't say which.", "Wavevectors q are in the reciprocal axes of the conventional cell.", "The remaining notes are on the crystal's structure and ground state.", "In our tests on oxides, the gap in r²SCAN with a U missed measured ones by 0.5 eV on average, and was about as often too wide as too narrow.", "r²SCAN+U can choose the wrong magnetic order, or give one to a crystal that really has none."], "values": {"has_imaginary_modes": false, "highest_frequency_cm-1": 674, "optical_frequencies_at_gamma_cm-1": [145, 180, 180, 198, 234, 234, 278, 278, 303, 305, 305, 345, 345, 374, 392, 428, 428, 452, 452, 474, 493, 519, 519, 566, 573, 574, 651], "highest_longitudinal_frequency_at_gamma_cm-1": 663, "frequencies_at_zone_boundary_cm-1": {"q = (0, 1/2, 1)": [103, 118, 125, 128, 136, 176, 212, 216, 227, 272, 277, 294, 314, 323, 350, 362, 370, 389, 426, 443, 468, 478, 492, 501, 520, 528, 579, 592, 640, 644], "q = (1/2, 0, 1/2)": [108, 108, 115, 120, 141, 151, 230, 253, 266, 271, 278, 296, 301, 304, 332, 358, 383, 386, 420, 446, 454, 480, 489, 495, 517, 522, 596, 600, 649, 656], "q = (0, 0, 3/2)": [116, 116, 124, 124, 127, 142, 250, 268, 268, 269, 279, 279, 308, 308, 340, 340, 385, 394, 431, 431, 460, 460, 534, 540, 540, 550, 550, 550, 645, 674]}, "dispersion_cm-1": {"(ζ, 0, 0)": {"ζ = 0": [0, 0, 0, 145, 180, 180, 198, 234, 238, 278, 280, 303, 305, 327, 345, 346, 374, 392, 428, 440, 452, 474, 493, 510, 519, 566, 573, 574, 651, 653], "ζ = 3/4*": [95, 100, 122, 136, 152, 154, 216, 243, 263, 273, 277, 291, 308, 328, 338, 344, 376, 391, 429, 450, 455, 471, 498, 516, 526, 531, 575, 586, 644, 660], "ζ = 3/2": [103, 118, 125, 128, 136, 176, 212, 216, 227, 272, 277, 294, 314, 323, 350, 362, 370, 389, 426, 443, 468, 478, 492, 501, 520, 528, 579, 592, 640, 644]}, "(ζ, ζ, 0)": {"ζ = 0": [0, 0, 0, 145, 180, 180, 198, 234, 238, 278, 280, 303, 305, 327, 345, 346, 374, 392, 428, 440, 452, 474, 493, 510, 519, 566, 573, 574, 651, 653], "ζ = 1/3*": [108, 112, 118, 127, 140, 148, 216, 233, 260, 269, 284, 291, 305, 319, 341, 355, 384, 391, 432, 438, 458, 476, 489, 495, 510, 522, 595, 602, 644, 647], "ζ = 1/2": [103, 118, 125, 128, 136, 176, 212, 216, 227, 272, 277, 294, 314, 323, 350, 362, 370, 389, 426, 443, 468, 478, 492, 501, 520, 528, 579, 592, 640, 644]}, "(0, 0, ζ)": {"ζ = 0": [0, 0, 0, 146, 180, 180, 214, 234, 234, 278, 278, 305, 305, 345, 345, 352, 392, 397, 428, 428, 452, 452, 493, 519, 519, 566, 573, 574, 637, 663], "ζ = 3/4*": [68, 69, 105, 141, 157, 161, 216, 247, 249, 278, 281, 307, 314, 317, 340, 343, 386, 401, 420, 441, 448, 460, 512, 524, 526, 560, 564, 568, 641, 669], "ζ = 3/2": [116, 116, 124, 124, 127, 142, 250, 268, 268, 269, 279, 279, 308, 308, 340, 340, 385, 394, 431, 431, 460, 460, 534, 540, 540, 550, 550, 550, 645, 674]}}, "density_of_states": {"bin_width_cm-1": 40, "percent_of_modes": [0, 1, 7, 11, 1, 6, 9, 9, 9, 7, 4, 9, 9, 5, 6, 0, 7]}, "mean_frequency_cm-1": 357, "mean_frequency_by_element_cm-1": {"Sc": 285, "In": 170, "Cr": 313, "O": 439}, "debye_temperature_of_the_mean_frequency_K": 685, "widest_gap_cm-1": 35, "branch_groups": [{"branches": 6, "range_cm-1": [0, 180], "kinetic_energy_percent": {"In": 77, "O": 11}}, {"branches": 12, "range_cm-1": [198, 401], "kinetic_energy_percent": {"O": 53, "Sc": 19, "Cr": 18}}, {"branches": 10, "range_cm-1": [420, 602], "kinetic_energy_percent": {"O": 92}}, {"branches": 2, "range_cm-1": [637, 674], "kinetic_energy_percent": {"O": 91}}], "zero_point_energy_meV_per_atom": 66.4, "vibrational_free_energy_meV_per_atom": {"50 K": 66, "100 K": 65, "200 K": 57, "298 K": 43, "600 K": -39, "1000 K": -204}, "vibrational_entropy_J_per_K_mol_atoms": {"50 K": 0.8, "100 K": 3.7, "200 K": 11.2, "298 K": 18.0, "600 K": 33.1, "1000 K": 45.3}, "isochoric_heat_capacity_J_per_K_mol_atoms": {"50 K": 2.2, "100 K": 6.8, "200 K": 14.9, "298 K": 19.2, "600 K": 23.2, "1000 K": 24.3}, "isochoric_specific_heat_at_298_K_J_per_g_K": 0.454, "mean_on_site_force_constant_N_per_m": {"Sc": 247, "In": 259, "Cr": 341, "O": 198}, "rms_displacement_along_one_axis_at_298_K_Å": {"Sc": 0.064, "In": 0.063, "Cr": 0.056, "O": 0.072}, "rms_displacement_along_one_axis_at_0_K_Å": {"Sc": 0.04, "In": 0.033, "Cr": 0.035, "O": 0.053}, "rms_displacement_by_axis_at_298_K_Å": {"Sc": {"c": 0.065, "perpendicular to c": 0.063}, "In": {"c": 0.068, "perpendicular to c": 0.061}, "Cr": {"c": 0.058, "perpendicular to c": 0.055}, "O": {"c": 0.076, "perpendicular to c": 0.069}}}, "structure": {"cell": {"a": 5.332, "c": 14.174}, "sites": [["Sc", "3a", 0, 0, 0], ["In", "3a", 0, 0, 0.2127], ["In", "3a", 0, 0, 0.7185], ["Cr", "3a", 0, 0, 0.5075], ["O", "9b", 0.0116, 0.6329, 0.7696], ["O", "9b", 0.0216, 0.3021, 0.5993]], "relaxed_in": "r²SCAN+U (U = 1 eV on Cr)", "starting_structure": "a calculated one from the Alexandria database"}, "ground_state": {"method": "r²SCAN+U", "program": "dft", "energy_above_hull_meV_per_atom": 54, "magnetic_order": "antiferromagnetic"}, "notes_on_the_results": {"notes": ["The zone's boundary is listed only where a wave doubles the cell. The softest mode there has 75% of its kinetic energy on In and 13% on O. In moves furthest.", "The forces are those of its calculated antiferromagnetic order at 0 K."]}, "run_times": {"this_property": ["r²SCAN+U single point, 280 runs (spin-polarised): from 15 s (20 atoms, 108 k-points) to 61 s (40 atoms, 54 k-points) on 16 vCPUs, summing to 2.5 h.", "PBEsol+U single point (20 atoms, 36 k-points, spin-polarised): 20 s on 4 vCPUs (AMD EPYC).", "PBEsol+U single point (20 atoms, 168 k-points, spin-polarised): 37 s on 16 vCPUs (AMD EPYC).", "PBEsol+U relaxation (20 atoms, 36 k-points, spin-polarised, 5 steps): 12 s on 16 vCPUs (Intel Xeon).", "PBEsol+U single point with band energies, 2 runs (20 atoms, 168 k-points, spin-polarised): 31 s (bands at 36 k-points) and 44 s (bands at 155 k-points) on 16 vCPUs (AMD EPYC).", "PBEsol+U DFPT permittivity and Born charges with their ground state (20 atoms, 64 k-points, further k-points of its own for the field's response, spin-polarised): 54 s on 16 vCPUs (AMD EPYC).", "phonopy, phonon spectrum and thermal properties from given force constants (10 atoms): 5 s on 4 vCPUs (AMD EPYC).", "phonopy, phonon density of states from given force constants (10 atoms): 3 s on 4 vCPUs (AMD EPYC).", "phonopy, phonon dispersion from given force constants (10 atoms): 2 s on 4 vCPUs (AMD EPYC).", "Together these used 41 vCPU-hours."]}}